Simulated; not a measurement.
{"formula": "Sc2Co3Si4", "space_group": "Cmce", "property": "electric field gradients and quadrupole couplings", "method": {"name": "r²SCAN", "program": "dft", "known_error": "In our tests on 74 crystals, 83 quadrupole couplings of various elements lay typically 10% from the measured ones, and within 25% four times in five, though small ones can be far off."}, "notes": ["The gradients are for atoms at rest. Vzz is the tensor's principal value of largest size. A coupling is the size of eQVzz/h, for the isotope's tabulated quadrupole moment Q (Stone, IAEA, INDC(NDS)-0833, 2021). A site's number counts its element's sites in the structure's order.", "The remaining notes are on the crystal's structure and ground state.", "r²SCAN puts the magnetic metals Cr, Fe and Co too low in energy beside many of their compounds, so one that has been made can seem unstable, most of all where that element is among its competing phases."], "caution": "Some of these results are doubtful; see the notes after them.", "values": {"sites": {"Sc": {"Vzz_1e21_V_per_m2": -2.53, "asymmetry": 0.97, "Vzz_axis": "at 35° to its shortest bond (to Co)", "isotope": "45Sc", "quadrupole_coupling_size_MHz": 13.4, "highest_NQR_line_MHz": 2.59}, "Co1": {"Vzz_1e21_V_per_m2": -2.58, "asymmetry": 0.18, "isotope": "59Co", "quadrupole_coupling_size_MHz": 26.2, "highest_NQR_line_MHz": 5.6}, "Co2": {"Vzz_1e21_V_per_m2": -2.86, "asymmetry": 0.98, "isotope": "59Co", "quadrupole_coupling_size_MHz": 29.0, "highest_NQR_line_MHz": 5.58}, "Si1": {"Vzz_1e21_V_per_m2": 3.81, "asymmetry": 0.12}, "Si2": {"Vzz_1e21_V_per_m2": -2.26, "asymmetry": 0.53}}}, "structure": {"cell": {"a": 5.165, "b": 13.651, "c": 6.73}, "sites": [["Sc", "8f", 0, 0.1077, 0.3995], ["Co", "4a", 0, 0, 0], ["Co", "8e", 0.25, 0.267, 0.25], ["Si", "8e", 0.25, 0.4351, 0.25], ["Si", "8f", 0, 0.1798, 0.0188]], "relaxed_in": "r²SCAN", "starting_structure": "a calculated one from the Alexandria database"}, "ground_state": {"method": "r²SCAN", "program": "dft", "energy_above_hull_meV_per_atom": 44, "magnetic_order": "none"}, "notes_on_the_results": {"notes": ["At Co1, Co2, Si1 and Si2, a coarser mesh of k-points may change the gradient by up to a quarter, or by 0.04 × 10²¹ V/m² where it is small.", "Where the asymmetry is near 1, Vzz's sign and axis say little."]}, "run_times": {"this_property": ["r²SCAN single point with electric field gradients, 2 runs (18 atoms): 20 s (420 k-points) and 25 s (900 k-points) on 16 vCPUs (AMD EPYC)."]}}